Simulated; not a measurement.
{"formula": "LiAuI3", "space_group": "P-1", "property": "Bader charges", "method": {"name": "r²SCAN+rVV10, with Bader's analysis of the density", "program": "our DFT code", "known_error": "In our tests on over 100 crystals, our DFT code's and VASP's mean charges of an element differed by 0.01 e in the median, and by about 0.3 e at most, in perchlorates, where our DFT code's match a calculation with all the electrons."}, "notes": ["Sites are numbered by element in the order of the structure's list, and are given only where an element's atoms differ by 0.05 e or more.", "A Bader charge is not an oxidation state: in a salt it's usually smaller, and in an alloy it also counts how the atoms share the space.", "Our own script averages the atoms' charges, and gives any maximum of the density on a bond between two like atoms of a non-metal or metalloid to those atoms.", "The values leave out spin–orbit coupling."], "caution": "The crystal's structure or ground state is in some doubt; see the notes after the results.", "structure": {"cell": {"a": 7.129, "b": 7.131, "c": 7.683, "alpha": 82.28, "beta": 71.56, "gamma": 64.32}, "sites": [["Li", "2i", 0.2336, 0.3159, 0.0582], ["Au", "2i", 0.2953, 0.8246, 0.0611], ["I", "2i", 0.1027, 0.6054, 0.3501], ["I", "2i", 0.1865, 0.6919, 0.824], ["I", "2i", 0.4535, 0.9426, 0.2698]], "relaxed_in": "r²SCAN+rVV10", "starting_structure": "a calculated one from the Alexandria database"}, "values": {"mean_charges_e": {"Li": 0.9, "Au": -0.03, "I": -0.29}, "charges_of_unlike_sites_e": {"I1": -0.19, "I2": -0.37, "I3": -0.31}, "mean_basin_volumes_Å3": {"Li": 4.1, "Au": 26.5, "I": 45.2}}, "ground_state": {"method": "r²SCAN+rVV10", "program": "our DFT code", "energy_above_hull_meV_per_atom": 63, "magnetic_order": "none"}, "notes_on_the_results": {"notes": ["The remaining notes are on the crystal's structure and ground state.", "Another structure of this formula, one built by analogy with a form of KAuI₃, in space group P2_1/c, lies 10 meV per atom below the crystal.", "In our tests on compounds of Rh, Ir, Pd, Pt or Au with oxygen or a halogen, so narrow a gap in r²SCAN+rVV10 was typically 45 to 65% narrower than HSE06's, which may itself be too wide."]}, "run_times": {"this_property": ["Our DFT code, r²SCAN+rVV10 single point with Bader charges (10 atoms, 140 k-points): 26 s on 16 vCPUs (Intel Xeon)."]}}